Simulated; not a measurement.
{"formula": "Sc2Si", "space_group": "P-62m", "property": "electron–phonon coupling and superconductivity", "method": {"name": "An attempt at harmonic phonons and their coupling to the electrons by linear response in r²SCAN, without spin–orbit coupling, and then at the isotropic Eliashberg equations, with an assumed μ* of 0.13, the conventional value (arXiv:cond-mat/9604124), which we take at the phonons' root mean square energy", "program": "dft", "known_error": "In our tests on 39 superconductors it gave 0.3 to 5.5 times the measured transition temperature, and typically 1.3 times, on 20 its λ was typically 1.5 times the value inferred from experiment, and a few metals that hardly superconduct, or don't, got transitions of up to 12 K."}, "notes": ["Spin fluctuations are left out, and if they are strong here they would lower the transition, or remove it.", "The remaining notes are on the crystal's structure and ground state.", "r²SCAN can give a metal moments that are too large, or that the real one lacks, and can choose the wrong order."], "caution": "Some of these results are doubtful; see the notes after them.", "values": {"electron_phonon_coupling_lambda": null, "superconducting_temperature_K": null}, "structure": {"cell": {"a": 7.306, "c": 3.959}, "sites": [["Sc", "3f", 0.4098, 0, 0], ["Sc", "3g", 0.7452, 0, 0.5], ["Si", "1a", 0, 0, 0], ["Si", "2d", "1/3", "2/3", 0.5]], "relaxed_in": "r²SCAN", "starting_structure": "a calculated one from the Open Quantum Materials Database"}, "ground_state": {"method": "r²SCAN", "program": "dft", "energy_above_hull_meV_per_atom": 34, "magnetic_order": "ferromagnetic"}, "notes_on_the_results": {"notes": ["No value is given. The ground state has moments, which a run in PBEsol didn't keep, and this calculation is of the crystal without them.", "The run for the linear response has 2.5 times as many states at the Fermi level as the ground state's, so its coupling could be that of another state. Relaxed again, its volume is 0.6% smaller. The run's numbers follow all the same. They may be far off.", "The DFT code relaxed the crystal again in r²SCAN, where its volume is 0.6% smaller. Linear response gave its harmonic phonons and their coupling to the electrons, on a mesh that stands for a supercell 12 Å wide. The electrons' smearing of 0.4 eV, with which the phonons were calculated, can hide a weak charge-density wave. For the sums over the Fermi surface, the phonons and their coupling were interpolated onto a much denser mesh.", "Coupling: λ = 0.43, with 1.26 states per eV per atom at r²SCAN's Fermi level. The density of states is averaged over much less than 0.1 eV, and a mean over that range differs from it. The phonons that couple have a logarithmic mean of 21.2 meV and a root mean square of 24.0 meV, so λ⟨ω²⟩ = 247 meV². That product goes inversely as the mass of the atoms that move, so it weighs light atoms most, and compares the strength of scattering only between crystals of like masses. The highest phonon is 43.3 meV.", "Phonons under 20.6 meV give half of λ. By wavevector, the 42% of the zone that couples most strongly gives half. The three lowest of the 27 branches give 15%. By the atoms that move, Sc gives 0.30 and Si gives 0.13.", "Transition: the isotropic Eliashberg equations give 0.63 K with an assumed repulsion of μ* = 0.13 at the phonons' root mean square energy, 1.3 K with 0.10 and 0.24 K with 0.16. McMillan's formula gives 0.72 K, and Allen and Dynes's 0.73 K.", "The anisotropic equations, which let the gap vary over the Fermi surface as it can in a clean crystal, and follow the density of states away from the Fermi level, give 0.99 K. At a quarter of that temperature, the middle 90% of the states at the Fermi level have gaps of 0.101 to 0.217 meV, a spread of 89% of their mean. With a transition under 1 K, that spread is unsure, and isn't among the values.", "The coupling makes the electrons 1 + λ = 1.43 times as heavy, and with that their heat capacity over the temperature is γ = 12.67 mJ/(mol K²) per formula unit. The bands alone give a plasma energy of E = 2.1 eV and a Fermi speed of v = 0.17 × 10⁶ m/s, in the mean over directions. Without defects, the London penetration depth is then ħc√(1 + λ)/E = 112 nm. Mitrović's fit gives a superconducting gap of Δ = 0.0962 meV for the isotropic transition, and so a coherence length of ħv/(πΔ(1 + λ)) = 253 nm.", "With an eighth of the points on the mesh for the Fermi surface, λ comes out 2% higher, and the transition within 0.1 K. The full mesh's density of states is within 3% of the converged one. The phonons' own mesh wasn't refined. At q = (0, 0, 0.5) and q = (0.5, 0, 0.5) in the reciprocal axes of the cell that is given, where a distortion would double the primitive cell, the phonons are merely interpolated, so an instability there could be missed."]}, "run_times": {"this_property": ["r²SCAN single point, 2 runs (9 atoms): 9 s (96 k-points) and 28 s (637 k-points) on 4 vCPUs (Intel Xeon).", "r²SCAN relaxation (9 atoms, 250 k-points, 5 steps): 26 s on 4 vCPUs (Intel Xeon).", "r²SCAN DFPT electron–phonon coupling with its ground state, Boltzmann resistivity and Eliashberg equations (9 atoms, 324 k-points, 12-point q-mesh, 6,144-point fine k- and q-mesh): 7.3 min on 60 vCPUs (Intel Xeon).", "Together these used 7.4 vCPU-hours."]}}